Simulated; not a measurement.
{"formula": "La3ScO6", "space_group": "R-3", "property": "lattice thermal conductivity", "of": {"temperature_K": 600}, "method": {"name": "the phonons' Boltzmann equation with three-phonon, four-phonon and isotope scattering, and wave-like tunnelling between branches, on forces from r²SCAN", "program": "The DFT code, phono3py 4.13 and FourPhonon 1.3, with our own scripts for the force constants", "known_error": "In our test of r²SCAN near 300 K on 7 crystals with such strongly damped phonons, it was typically a factor of 1.4 from the measured value, and mostly too low."}, "notes": ["La and Sc are ordered here on sites with like surroundings, over which a real sample may mix them at random. The conductivity is the ordered model's. Scattering by disorder is left out, so the disordered alloy's may be several times lower, above all where it mixes unlike masses.", "The conductivity is a mean over directions, for the perfect lattice as it is at 0 K, whether or not that survives to this temperature.", "The force constants were fitted to the forces in 70 randomly displaced supercells, with Born charges found by perturbation theory with r²SCAN.", "The strongest bonds set the cubic forces' share, which says little of a loosely held atom.", "The carriers' medians are weighted by the heat that each mode carries, and that of the free path needn't be the product of the other two. These medians follow whichever modes still carry the heat, so more scattering can raise them.", "Branches are counted from the lowest at each wavevector.", "The phonons' mesh has 375 wavevectors, and a listed mode's share of the heat is that of all its equivalent wavevectors together. The modes nearest Γ also stand for the longer waves that the mesh misses, so their shares, and those of the lowest frequencies, depend on the mesh.", "Tunnelling between branches is in the conductivity, and is left out of the shares of the heat and of the medians.", "The grains' walls are taken to scatter every phonon. The values by axis within one grain have the bulk crystal's tunnelling.", "Wavevectors q are in the reciprocal axes of the conventional cell.", "The remaining notes are on the crystal's structure and ground state.", "The gap in r²SCAN is typically 20 to 30% too narrow, by our tests."], "caution": "Some of these results are doubtful; see the notes after them.", "structure": {"cell": {"a": 10.007, "c": 11.429}, "sites": [["La", "18f", 0.0406, 0.2668, 0.2045], ["Sc", "3a", 0, 0, 0], ["Sc", "3b", 0, 0, 0.5], ["O", "18f", 0.0272, 0.1815, 0.8865], ["O", "18f", 0.0308, 0.2025, 0.4056]], "relaxed_in": "r²SCAN", "starting_structure": "a calculated one from the Materials Project"}, "values": {"conductivity_W_per_m_K": 2.8, "conductivity_by_axis_W_per_m_K": {"a": 2.9, "b": 2.9, "c": 2.6}, "isotopically_pure_conductivity_W_per_m_K": 2.8, "conductivity_in_100_nm_grains_W_per_m_K": 2.2, "conductivity_by_axis_within_one_100_nm_grain_W_per_m_K": {"a": 2.3, "b": 2.3, "c": 1.9}, "frequency_below_which_heat_is_carried_in_100_nm_grains_cm-1": {"50%": 56, "90%": 143}, "percent_of_heat_by_the_lowest_three_branches_in_100_nm_grains": 70, "lattice_thermal_diffusivity_mm2_per_s": 1.2, "isochoric_heat_capacity_MJ_per_m3_K": 2.4, "heat_carriers": {"median_free_path_nm": 30, "median_speed_km_per_s": 2.6, "median_lifetime_ps": 9.1, "percent_of_heat_capacity_that_carries_half_the_heat": 0.49}, "frequency_below_which_heat_is_carried_cm-1": {"50%": 48, "90%": 122}, "percent_of_heat_by_frequency_cm-1": {"0 to 20": 8, "20 to 40": 26, "40 to 60": 34, "60 to 80": 9, "80 to 100": 8, "100 to 120": 4, "120 to 140": 3, "140 to 160": 2, "over 160": 5}, "percent_of_heat_by_branch": {"1": 26, "2": 31, "3": 21, "4": 3, "5": 3, "6": 2, "7 to 60": 14}, "modes_that_carry_the_most_heat": [{"branch": 3, "at": "q = (1/5, 0, 0)", "equivalent_wavevectors": 6, "frequency_cm-1": 47, "speed_km_per_s": 5.9, "lifetime_ps": 11, "percent_of_heat": 6.7}, {"branch": 2, "at": "q = (1/5, 0, 0)", "equivalent_wavevectors": 6, "frequency_cm-1": 25, "speed_km_per_s": 3.3, "lifetime_ps": 31, "percent_of_heat": 5.9}, {"branch": 3, "at": "q = (0, 1/5, 1/5)", "equivalent_wavevectors": 6, "frequency_cm-1": 56, "speed_km_per_s": 5.6, "lifetime_ps": 9.2, "percent_of_heat": 4.1}, {"branch": 1, "at": "q = (1/5, 0, 0)", "equivalent_wavevectors": 6, "frequency_cm-1": 19, "speed_km_per_s": 2.5, "lifetime_ps": 35, "percent_of_heat": 3.9}, {"branch": 2, "at": "q = (1/5, 0, 1/5)", "equivalent_wavevectors": 6, "frequency_cm-1": 31, "speed_km_per_s": 3.2, "lifetime_ps": 25, "percent_of_heat": 3.6}, {"branch": 3, "at": "q = (1/5, 0, 1/5)", "equivalent_wavevectors": 6, "frequency_cm-1": 55, "speed_km_per_s": 5.5, "lifetime_ps": 7.5, "percent_of_heat": 3.2}, {"branch": 1, "at": "q = (1/5, 0, 1/5)", "equivalent_wavevectors": 6, "frequency_cm-1": 25, "speed_km_per_s": 2.6, "lifetime_ps": 32, "percent_of_heat": 3.0}, {"branch": 3, "at": "q = (0, 0, 1/5)", "equivalent_wavevectors": 2, "frequency_cm-1": 31, "speed_km_per_s": 5.1, "lifetime_ps": 20, "percent_of_heat": 2.4}], "heat_capacity_weighted_anharmonic_linewidth_percent_of_frequency": 6.3, "cubic_forces_at_classical_thermal_displacements_percent_of_harmonic": 20, "four_phonon_percent_of_heat_carrying_phonons_scattering": 6, "tunnelling_percent_of_conductivity": 21}, "ground_state": {"method": "r²SCAN", "program": "dft", "energy_above_hull_meV_per_atom": 44, "magnetic_order": "none"}, "notes_on_the_results": {"notes": ["The conductivity would be 5% higher without four-phonon scattering, and unchanged in the relaxation-time approximation.", "Our own correction for the longest sound waves, which phono3py's mesh samples poorly, gives 13% of the conductivity.", "Tunnelling isn't calculated again for the mean values without four-phonon scattering, with one isotope of each element and in grains, but is held at 0.59 W/(m K).", "By the fitted force constants, the lowest optical mode at Γ is 78 cm⁻¹, with 85% of its kinetic energy on La and 10% on O; and the lowest mode of the waves that double the cell, at q = (1/2, 0, 1/2), is 57 cm⁻¹, with 82% of its kinetic energy on La and 12% on O.", "At 600 K its phonons are strongly damped. Heat then also shifts their frequencies, which is left out, and can change the value by a third or more.", "A separate calculation of its harmonic spectrum, by frozen waves, found no imaginary mode at its own wavevectors.", "The remaining notes are on the crystal's structure and ground state.", "Learned potentials relaxed some other structures of this formula and put them higher, and DFT didn't calculate them, so one may still be lower."]}, "run_times": {"this_property": ["Drawing of randomly displaced supercells: 3 s on 4 vCPUs (AMD EPYC).", "r²SCAN single point, 62 runs: from 14 s (100 atoms, 2 k-points) to 45 s (100 atoms, 2×2×2 k-mesh) on 16 vCPUs, summing to 23 min.", "r²SCAN single point, 12 runs (60 atoms, 4 k-points): 20 to 27 s each on 4 vCPUs (AMD EPYC), summing to 4.8 min.", "r²SCAN DFPT permittivity and Born charges with their ground state (20 atoms, 32 k-points, further k-points of its own for the field's response): 10 s on 16 vCPUs (AMD EPYC).", "phono3py and FourPhonon, phonon Boltzmann transport with three-phonon scattering and randomly sampled four-phonon processes, after a fit of force constants to given forces (20 atoms, 375 three-phonon q-points): 4.6 min on 16 vCPUs (Intel Xeon).", "Together these used 7.6 vCPU-hours."]}}